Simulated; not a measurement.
{"formula": "MgTiCu2", "space_group": "P4/mmm", "property": "electric field gradients and quadrupole couplings", "method": {"name": "r²SCAN", "program": "dft", "known_error": "In our tests on 74 crystals, none a known magnet or with a U, 83 quadrupole couplings lay typically 10% from the measured ones, but small ones can be far off, and in four salts with nearly degenerate d orbitals Fe's Mössbauer splittings were mostly 1.6 to 3 times too large."}, "notes": ["The gradients are those of the magnetic state, whose order, uneven filling of the orbitals or slight distortion can give a site a gradient or an asymmetry that the structure's symmetry forbids.", "The remaining notes are on the crystal's structure and ground state.", "r²SCAN can give a metal moments that are too large, or that the real one lacks, and can choose the wrong order."], "caution": "Some of these results are doubtful; see the notes after them.", "values": {"sites": null}, "structure": {"cell": {"a": 3.07, "c": 6.305}, "sites": [["Mg", "1a", 0, 0, 0], ["Ti", "1b", 0, 0, 0.5], ["Cu", "2h", 0.5, 0.5, 0.2712]], "relaxed_in": "r²SCAN", "starting_structure": "a calculated one from the Alexandria database"}, "ground_state": {"method": "r²SCAN", "program": "dft", "energy_above_hull_meV_per_atom": 48, "magnetic_order": "antiferromagnetic", "kind_of_order_is_decided_in_this_method": false}, "notes_on_the_results": {"notes": ["The gradients are for atoms at rest. Vzz is the tensor's principal value of largest size, in 10²¹ V/m², and η its asymmetry. C_Q is the size of eQVzz/h, for ⁶³Cu, which has spin 3/2 and Q = −220 mb (Stone, IAEA, INDC(NDS)-0833, 2021). None is given as a value, since a gradient at Cu didn't settle.", "The gradient at Cu didn't settle, since its Vzz of about +0.19 changes by 0.06 on a coarser mesh of k-points.", "Vzz at other sites: Mg −1.13, Ti +2.60.", "At another element's site that isn't called unsure, a coarser mesh of k-points may change the gradient by up to a quarter, or by 0.04 × 10²¹ V/m² where it is small.", "The remaining notes are on the crystal's structure and ground state.", "The magnetic order is undecided, since the lowest states are too close to rank with confidence."]}, "run_times": {"this_property": ["r²SCAN single point with electric field gradients, 2 runs (16 atoms, spin-polarised): 30 s (392 k-points) and 1.8 min (900 k-points) on 16 vCPUs."]}}